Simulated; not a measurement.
{"formula": "BaMn(CO3)F2", "space_group": "P6_3/m", "property": "effective masses", "method": {"name": "r²SCAN+U without spin–orbit coupling or phonons, as the bare bands' conductivity masses, averaged over each edge's carriers at 300 K", "program": "The DFT code and BoltzTraP2 26.3.1"}, "notes": ["A carrier's mass is the harmonic mean over directions.", "The distance to the next band is the least at one k-point, among the states within 0.1 eV of the edge.", "The masses are averaged over magnetic domains.", "The moments are held in their order, which a real crystal may have lost at 300 K. Another order, even of nearly the same energy, can halve or double a heavy mass.", "Values are capped at 50 mₑ. A heavier mass is only rough, and the interpolation's noise can make it far too light.", "These masses can depend strongly on the U, and with the same U two codes differed by a quarter in one of our tests. Real carriers in such a crystal may hop as small polarons, which are left out.", "The remaining notes are on the crystal's structure and ground state.", "In our tests on oxides of divalent Mn or Ni, the gap in r²SCAN with a U was mostly too narrow, by up to 1.8 eV.", "r²SCAN+U can choose the wrong magnetic order, or give one to a crystal that really has none."], "caution": "Some of these results are doubtful; see the notes after them.", "values": {"electron_mass_mₑ": 3.5, "electron_masses_by_direction_mₑ": {"in the ab plane": 2.9, "along c": 5.8}, "electron_density_of_states_mass_mₑ": 5.0, "effective_density_of_conduction_states_at_300_K_per_cm3": 2.8e+20, "distance_to_the_next_conduction_band_of_its_spin_eV": 0.01, "hole_mass_mₑ": 44, "hole_masses_by_direction_mₑ": {"in the ab plane": 33, "along c": "over 50"}, "hole_density_of_states_mass_mₑ": 21, "effective_density_of_valence_states_at_300_K_per_cm3": 2.4e+21, "distance_to_the_next_valence_band_of_its_spin_eV": 0.0}, "structure": {"cell": {"a": 4.916, "c": 9.855}, "sites": [["Ba", "2b", 0, 0, 0], ["Mn", "2c", "1/3", "2/3", 0.25], ["C", "2d", "2/3", "1/3", 0.25], ["O", "6h", 0.373, 0.1278, 0.25], ["F", "4f", "1/3", "2/3", 0.042]], "relaxed_in": "r²SCAN+U (U = 1.7 eV on Mn)", "starting_structure": "a measured one from the Crystallography Open Database"}, "ground_state": {"method": "r²SCAN+U", "program": "dft", "energy_above_hull_meV_per_atom": 7, "magnetic_order": "antiferromagnetic"}, "notes_on_the_results": {"notes": ["Holes: 32.8 mₑ in the ab plane and 150 along c, with a harmonic mean of 44.3. Their density-of-states mass, with all bands and valleys, is 20.7 mₑ. At the edge's own wavevector, the next band of its spin lies 0.02 eV lower. Among the states within 0.1 eV of the edge, that vertical distance falls to zero.", "The magnetic cell is twice as large as the crystal's primitive cell. That folds the bands, so the next band can be the same one, brought from another wavevector."], "on_the_method": {"known_error": "We have no test on magnets or on bands as narrow as its electrons' and holes', whose masses depend strongly on the functional and the U, and whose real carriers often hop as small polarons."}}, "run_times": {"this_property": ["r²SCAN+U single point with band energies, 6 runs (32 atoms, 128 k-points, spin-polarised): from 63 s (bands at 68 k-points) to 7.8 min (bands at 224 k-points) on 16 vCPUs, summing to 20 min.", "BoltzTraP2, band interpolation and Boltzmann transport (32 atoms, 14 bands, 554 irreducible k-points): 10 s on 4 vCPUs (AMD EPYC).", "Together these used 5.4 vCPU-hours."]}}